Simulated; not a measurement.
{"formula": "C2H3CuN4S", "space_group": "P2_1/c", "property": "band gap", "method": {"name": "HSE06, without phonons or spin–orbit coupling, but for the values that name the coupling", "program": "dft", "known_error": "In our tests on 80 compounds of Cu or Ag, HSE06 missed the measured gap by 0.35 eV on average, and was usually too narrow."}, "notes": ["Coordinates of k are in the reciprocal axes of the conventional cell."], "structure": {"cell": {"a": 8.516, "b": 4.867, "c": 11.864, "beta": 113.51}, "sites": [["Cu", "4e", 0.0162, 0.0057, 0.3436], ["C", "4e", 0.2009, 0.498, 0.6498], ["C", "4e", 0.4381, 0.2397, 0.6164], ["N", "4e", 0.1067, 0.7169, 0.5932], ["N", "4e", 0.1546, 0.7161, 0.0005], ["N", "4e", 0.274, 0.6232, 0.4986], ["N", "4e", 0.3054, 0.0551, 0.091], ["H", "4e", 0.42, 0.1361, 0.5309], ["H", "4e", 0.4251, 0.0945, 0.6817], ["H", "4e", 0.4364, 0.662, 0.3468], ["S", "4e", 0.1938, 0.1953, 0.2693]], "relaxed_in": "r²SCAN+rVV10", "starting_structure": "a measured one from the Crystallography Open Database"}, "values": {"band_gap_eV": 3.52, "gap_type": "indirect", "valence_top_at": "zone-boundary point k = (0.5, 0.5, −0.5)", "conduction_bottom_at": "zone-boundary point k = (0, 0.5, 0)", "least_direct_gap_eV": 3.56, "least_direct_gap_at": "zone-boundary point k = (0, 0.5, 0.5)", "band_gap_with_spin_orbit_eV": 3.51}, "ground_state": {"method": "r²SCAN+rVV10", "program": "dft", "energy_above_hull_meV_per_atom": 286, "band_gap_eV": 2.25, "magnetic_order": "none"}, "notes_on_the_results": {"notes": ["The gap with spin–orbit coupling is HSE06's, less the 0.01 eV that the coupling takes from the gap in r²SCAN on this structure.", "The remaining notes are on the crystal's structure and ground state.", "Its volume ends 6% smaller than in the measured structure from which it began. The calculation leaves out thermal and zero-point expansion."]}, "run_times": {"this_property": ["HSE06 single point with band energies (44 atoms, 30 k-points, bands at 8 k-points): 73 s on 16 vCPUs (AMD EPYC).", "r²SCAN single point (44 atoms, 24 k-points): 13 s on 4 vCPUs (AMD EPYC).", "r²SCAN single point (44 atoms, 96 k-points): 25 s on 16 vCPUs (AMD EPYC).", "r²SCAN single point with band energies, 2 runs (44 atoms, 24 k-points): 14 s (bands at 41 k-points) and 19 s (bands at 57 k-points) on 16 vCPUs (AMD EPYC).", "r²SCAN+SOC single point with band energies (44 atoms, 24 k-points, with a search for the band edges over many further k-points): 28 s on 16 vCPUs (AMD EPYC).", "Together these used 43 vCPU-minutes.", "Of these, the runs added for a study of the band edges with spin–orbit coupling (methods run: r²SCAN, r²SCAN+SOC) used 24 vCPU-minutes.", "A calculation may also rest on runs that weren't added for it."]}}